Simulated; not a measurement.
{"formula": "Sc6Ni2N", "space_group": "P2_1/c", "property": "plasma frequency and Fermi velocity", "method": {"name": "r²SCAN", "program": "The DFT code and BoltzTraP2 26.3.1", "known_error": "In our tests on 28 metals, its plasma frequencies missed the measured ones by 13% in the median and were mostly too high, most of all in the magnets Fe and FeSn, at 1.7 and 2.6 times the measured."}, "notes": ["BoltzTraP2 interpolated the bands from 1328 irreducible k-points. The sums over the Fermi surface are at 300 K, without spin–orbit coupling. The plasma frequency is Drude's, unscreened. All electrons are taken to have one mean free path λ, which isn't calculated. Correlations that make electrons heavier are left out."], "structure": {"cell": {"a": 5.946, "b": 6.205, "c": 10.548, "beta": 123.86}, "sites": [["Sc", "4e", 0.1372, 0.0341, 0.2425], ["Sc", "4e", 0.2436, 0.7011, 0.0558], ["Sc", "4e", 0.3562, 0.1891, 0.0528], ["Ni", "4e", 0.2771, 0.0672, 0.7532], ["N", "2a", 0, 0, 0]], "relaxed_in": "r²SCAN", "starting_structure": "a calculated one from the Alexandria database"}, "values": {"plasma_frequency_eV": 1.87, "rms_fermi_velocity_1e5_m_per_s": 1.47, "resistivity_times_mean_free_path_1e-16_ohm_m2": 22.2, "lowest_plasma_frequency_eV": 1.53, "highest_plasma_frequency_eV": 2.24, "resistivity_times_mean_free_path_along_best_axis_1e-16_ohm_m2": 15.4, "resistivity_times_mean_free_path_along_worst_axis_1e-16_ohm_m2": 34.4}, "ground_state": {"method": "r²SCAN", "program": "dft", "energy_above_hull_meV_per_atom": 21, "magnetic_order": "none"}, "notes_on_the_results": {"notes": ["The plasma frequency is 2.24 eV along b, 1.77 at 23° from the normal to the bc plane and 1.53 at 3° from [10−1], with a root mean square of 1.87. On their own k-mesh, these sums have 1.11 states per eV and atom at the Fermi level.", "The resistivity times λ is 15.4 × 10⁻¹⁶ Ω m² along b, 24.4 at 27° from the normal to the bc plane and 34.4 at 7° from [10−1], with a harmonic mean of 22.2."]}, "run_times": {"this_property": ["r²SCAN single point with band energies, 8 runs (18 atoms, 150 k-points): from 13 s (bands at 185 k-points) to 58 s (bands at 664 k-points) on 16 vCPUs (AMD EPYC), summing to 5.3 min.", "BoltzTraP2, band interpolation and Boltzmann transport, 4 runs (18 atoms): from 3 s (10 bands, 74 irreducible k-points) to 7 s (9 bands, 1,328 irreducible k-points) on 4 vCPUs (Intel Xeon), summing to 16 s.", "Together these used 85 vCPU-minutes."]}}